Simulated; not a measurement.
{"formula": "Co2Ge", "space_group": "P6_3/mmc", "property": "a calculation that gave no result", "of": {"calculation": "a slab", "settings": {"faces": 3, "most_electrons": 2100, "hybrid_electrons": 1200, "states": true, "thickness": 12, "hybrid": false}, "face": "(1 0 -1 3)", "cut": "1 of 2"}, "method": {"name": "a slab, for the crystal as relaxed in r²SCAN", "program": "dft"}, "notes": ["The remaining notes are on the crystal's structure and ground state.", "A real form can lie above another if it is made at high pressure or temperature. DFT can also misrank two forms, as r²SCAN puts rutile above anatase, and hcp Co above bcc.", "r²SCAN puts the magnetic metals Cr, Fe and Co too low in energy beside many of their compounds, so one that has been made can seem unstable, most of all where that element is among its competing phases.", "r²SCAN can give a metal moments that are too large, or that the real one lacks, and can choose the wrong order."], "caution": "The crystal's structure or ground state is in some doubt; see the notes after the results.", "structure": {"cell": {"a": 4.034, "c": 4.901}, "sites": [["Co", "2a", 0, 0, 0], ["Co", "2c", "1/3", "2/3", 0.25], ["Ge", "2d", "1/3", "2/3", 0.75]], "relaxed_in": "r²SCAN", "starting_structure": "a calculated one from the Materials Project"}, "ground_state": {"method": "r²SCAN", "program": "dft", "energy_above_hull_meV_per_atom": 138, "magnetic_order": "antiferromagnetic"}, "notes_on_the_results": {"notes": ["The slab of (1 0 -1 3) gave no values. A run needed more time or memory than it was given.", "The remaining notes are on the crystal's structure and ground state.", "Another structure of this formula, one from the Materials Project in space group Pnma, lies 56 meV per atom below the crystal.", "In its magnetic order, a distortion strains the crystal by up to 1.3% and shifts atoms by up to 0.09 Å, which is averaged out in the structure that is given."]}, "run_times": {"this_calculation": ["The learned potential PET-OMat, first guess at the structure, which DFT may not use (12 atoms): 9 s on 4 vCPUs (AMD EPYC).", "The learned potential PET-OMat, screening and relaxations of candidate slabs, 4 runs (at most 96 atoms): from 68 s (1 face) to 6.1 min (11 faces) on 16 vCPUs, summing to 11 min.", "r²SCAN relaxation in a fixed cell, with its SCF unconverged, 4 runs (84 atoms, 20 k-points, spin-polarised, cell with vacuum): 50 min to 2.0 h each on 32 vCPUs (AMD EPYC), summing to 5.7 h.", "r²SCAN relaxation in a fixed cell, with its SCF unconverged, 7 runs (spin-polarised, cell with vacuum): from 30 min (48 atoms, 30 k-points) to 4.6 h (72 atoms, 24 k-points) on 16 vCPUs (AMD EPYC), summing to 11 h.", "r²SCAN relaxation in a fixed cell, out of memory, 6 runs (spin-polarised, cell with vacuum): from 6 s (84 atoms, 20 k-points) to 9 s (48 atoms, 30 k-points) on 32 vCPUs (AMD EPYC), summing to 40 s.", "r²SCAN relaxation in a fixed cell, unfinished, 2 runs (72 atoms, 24 k-points, spin-polarised, cell with vacuum): 6.9 to 7.1 h each on 16 vCPUs (AMD EPYC).", "Together these used 583 vCPU-hours."]}}